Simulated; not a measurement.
{"formula": "NiTa2O6", "space_group": "P4_2/mnm", "property": "relaxed structure and ground state", "method": {"name": "LAK", "program": "VASP 6.6.1", "in_general": "The crystal is relaxed with density functional theory in VASP, a plane-wave PAW code, using LAK, a meta-GGA functional, with spin. DFT starts from a learned potential's guess (PET-MAD or PET-OMat) where that lies near the starting structure, and from the starting structure too where the guess goes far. A few collinear magnetic orders are tried wherever a moment survives, and the relaxation keeps the starting symmetry unless such an order lowers it. All this is at 0 K, for perfectly ordered crystals, without zero-point energy, spin–orbit coupling, a Hubbard U or long-range dispersion forces. VASP gives the energies, forces and stresses, and our own optimiser moves the atoms and the cell, with the stress corrected for the finite cutoff."}, "caution": "Some of these results are doubtful; see the notes after them.", "structure": {"cell": {"a": 4.755, "c": 9.187}, "sites": [["Ni", "2a", 0, 0, 0], ["Ta", "4e", 0, 0, 0.3314], ["O", "4f", 0.3108, 0.3108, 0], ["O", "8j", 0.2972, 0.2972, 0.3247]], "relaxed_in": "LAK", "starting_structure": "a measured one from the Crystallography Open Database", "before_relaxation": {"space_group": "P4_2/mnm", "cell": {"a": 4.722, "c": 9.15}, "sites": [["Ni", "2a", 0, 0, 0], ["Ta", "4e", 0, 0, 0.3316], ["O", "4f", 0.307, 0.307, 0], ["O", "8j", 0.297, 0.297, 0.327]]}}, "values": {"volume_Å3_per_atom": 11.54, "density_g_per_cm3": 8.26, "formation_energy_eV_per_atom": -2.839, "band_gap_eV": 2.84, "least_direct_gap_eV": 2.91, "magnetic_order": "ferromagnetic", "net_spin_moment_μB_per_formula_unit": 2.0, "largest_atomic_spin_moment_μB": 1.71}, "measured": ["Measured at an unlisted temperature: a = 4.722 Å and c = 9.150 Å (Müller-Buschbaum and Wichmann, Zeitschrift für anorganische und allgemeine Chemie, 1986; COD 2002356). The relaxed volume is 1.8% larger. In the measured cell, the relaxed fractional coordinates put every atom within 0.03 Å of its measured place."], "notes_on_the_results": {"notes": ["Relaxed NiTa₂O₆: space group P4_2/mnm, 18 atoms in the primitive cell, 11.54 Å³ per atom, 8.26 g/cm³", "Neighbours: Ni has 6 O (2 at 2.09 and 4 at 2.11 Å) [NiO₆ octahedron, angles 81 to 99°]. Ta has 6 O (2 at 1.98 and 4 at 2.00 Å) [TaO₆ octahedron, angles 79 to 97°]. O1 has 2 Ta at 2.00 Å and 1 Ni at 2.09 Å. O2 has 2 Ta at 1.98 and 2.00 Å and 1 Ni at 2.11 Å. The shortest Ni–Ta distance is 3.04 Å and Ta–Ta 3.10 Å.", "Formation energy: −2.839 eV per atom, from ferromagnetic fcc Ni (space group Fm-3m), bcc Ta (space group Im-3m) and O₂ molecules.", "Magnetism: undecided, since the lowest states are too close to rank with confidence. One has opposed spins and no net moment, and the results here are for another, which is ferromagnetic, with a net moment of 2.00 μB per formula unit (μ₀M = 0.224 T). The moments within atomic spheres, whose radii are about 0.4 of each atom's shortest bond and so grow with it, are Ni 1.71, O1 0.03, O2 0.04 μB.", "No state is clearly lower than this one, of those found from six collinear starts. On the structure relaxed from parallel spins, rougher runs with fewer k-points give the states these energies in meV per Ni, by the share of Ni–Ni pairs that are opposed: half at 4.76 Å and half at 5.69 Å, −13.0; parallel, 0; none at 4.76 Å and all at 5.69 Å, +0.4; none at 4.76 Å and half at 5.69 Å, +5.1; all at 4.76 Å and half at 5.69 Å, +5.2. With the full k-points, and relaxed only where that promised a gain, the best other state lies 4.4 meV per Ni lower. That is within these runs' error, and here parallel spins are shown. The gap depends on the order: in LAK and on the same k-points, the other state, with opposed spins and no net moment, has a gap that is 0.30 eV wider. The list leaves out the state without moments, which lies at +2002.", "The rougher runs and the final ones disagree by far more than their k-points explain, so they probably reached different fillings of the orbitals. So the differences from parallel spins in the list aren't couplings of the spins and aren't counted as such, and the order is in doubt.", "Band gap (LAK): 2.84 eV, indirect, from M to Γ. Both edges belong to the minority spin. The least direct gap within one spin is 2.91 eV, at M."], "on_the_method": {"caveats": ["The rougher runs and the final ones disagree by far more than their k-points explain, so they probably reached different fillings of the orbitals. So the differences from parallel spins in the list aren't couplings of the spins and aren't counted as such, and the order is in doubt."]}}, "run_times": {"this_calculation": ["VASP, LAK single point, 8 runs (light settings): from 3.2 min (18 atoms, 32 k-points) to 60 min (36 atoms, 16 k-points, spin-polarised) on 4 vCPUs, summing to 2.6 h.", "VASP, LAK single point, 5 runs (spin-polarised): from 6.7 min (18 atoms, 128 k-points) to 47 min (36 atoms, 60 k-points) on 16 vCPUs (AMD EPYC), summing to 1.7 h.", "The learned potential PET-OMat, finite-difference Hessian to precondition DFT's relaxation (18 atoms): 10 s on 4 vCPUs (Intel Xeon).", "VASP, LAK relaxation (18 atoms, 32 k-points, spin-polarised, 4 steps): 11 min on 16 vCPUs (AMD EPYC).", "VASP, LAK single point with band energies (18 atoms, 128 k-points, bands at 86 k-points, spin-polarised): 14 min on 16 vCPUs (Intel Xeon).", "Together these used 44 vCPU-hours."]}}